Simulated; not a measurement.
{"fragment": "CH3CC", "formula": "C3H3", "face": "D0₂₃-ZrAl₃(110)", "about": "Part of a network of reactions for the thermal atomic layer deposition of ZrAl3 on itself. The slab was cut from the crystal at rev-vdW-DF2's lattice (a = 4.007, c = 17.296 Å), and is 8.6 Å thick, with its lowest 57% of atoms held and Al outermost. In rev-vdW-DF2 it had the lowest surface energy of 26 endings of 5 low-index faces that aren't polar, each in its smallest cell, at chemical potentials midway between those of the film's equilibria with its two neighbouring solids. In rev-vdW-DF2's tests of this slab with Cl, CO and an adatom, a finer k-mesh than the energies' moved an energy of adsorption by up to 0.03 eV (1.9%), a wider cell (where the site was the same) by 0.01 eV (0.7%), and more held layers by 0.05 eV (3.6%), where the percentages are of those energies' mean size. The film is taken to be this form of the crystal, though it may grow in another, or be amorphous.", "method": "Plane-wave PAW DFT. rev-vdW-DF2 made the structures and vibrations, from starts that learned potentials proposed, and r²SCAN+rVV10, optB88-vdW and RPBE are single points on those structures. optB88-vdW is close kin to rev-vdW-DF2, so their agreement shows little, and RPBE has no dispersion, so it binds large fragments too weakly. A star marks what is adsorbed. Each fragment is alone in its cell on a clean face, where a film that grows is crowded and rough. Energies are electronic, with no zero-point energy unless they say so. The slab is Al66Zr18, with its lowest 48 atoms held, in a cell of 1.47 nm² by 25 Å, with a dipole correction. Its k-mesh is 2×2 shifted for structures and 3×3 shifted for energies, which are extrapolated from a Gaussian smearing of 0.2 eV. Each energy had a search for lower electronic states. rev-vdW-DF2's also tested for a magnet, and the other methods have spin only where it found one. Free molecules and solids were relaxed in rev-vdW-DF2 too, in cells and meshes of their own, and each method has one cutoff for them and the slab. Atoms count as bonded within 1.22 times the sum of their covalent radii plus 0.1 Å, and hollows of different stacking aren't told apart. Wavenumbers are with the slab held still, so by the reduced mass the stretch of a bond to one of its atoms is too low, by up to about half where that atom is much the lighter.", "search": "The learned potential PET-MAD relaxed 112 starts, which were made by docking it at random sites. It then tried 64 changes to the lowest. Another learned potential relaxed 144 more starts. DFT relaxed 5 of the proposed structures.", "known_errors": ["Against 9 binding energies of H, O and small molecules on Ru, Rh and Ir, derived from measurements, the mean absolute error was 0.33 eV (29% of the mean size) in rev-vdW-DF2, 0.49 (43%) in r²SCAN+rVV10, 0.33 (29%) in optB88-vdW and 0.29 (25%) in RPBE. In rev-vdW-DF2, all of them were too strong. RPBE's error is mostly that of NH₃ and two alkanes, which it binds too weakly or not at all. In rev-vdW-DF2, 7 differences between them of over 0.2 eV (0.61 on average) were 25% off, and 100% had the right sign. So rev-vdW-DF2 missed our pass mark (0.2 eV and 25%, with differences under 50% off and 85% right in sign). Trends between faces are barely tested. No measured case had a halogen, a precursor or a large ligand, or was on Mo or a compound.", "A random 75 early fragments were searched again, about three times as hard and from another seed. In rev-vdW-DF2 that found a state over 0.1 eV lower (3% of a mean formation energy) in 6 of them, by at most 0.8 eV. The larger ones among them had had about 50 to 65 starts on PET-MAD, where later ones have 112."], "formation_energy_eV": {"reaction": "3 CH4(g) → CH3CC* + 4.5 H2(g)", "rev-vdW-DF2": 3.51, "r²SCAN+rVV10": 4.01, "optB88-vdW": 3.44, "RPBE": 4.47, "range": "1.03 eV, 27% of their mean size (0.57 eV without RPBE)", "signs": "agree"}, "in_rev-vdW-DF2": {"bonded": "C to 2 Al and 1 Zr; C to 1 Al and 1 Zr", "bonds_to_the_slab_Å": {"C1–Al(s)": [2.01, 2.08], "C1–Zr(s)": [2.31], "C2–Al(s)": [1.97], "C2–Zr(s)": [2.8]}, "own_bonds_Å": {"C1–C2": 1.37, "C2–C3": 1.5, "C3–H4": 1.1, "C3–H5": 1.1, "C3–H6": 1.1}, "bader_charge_e": -2.24, "bader_charges_e": {"C1": -1.54, "C2": -0.73, "C3": 0.03, "H4": -0.01, "H5": -0.01, "H6": 0.02}, "work_function_eV": {"clean": 4.21, "with_it": 4.06}, "d_band_centre_of_the_bonded_atoms_when_clean_eV": 1.24, "largest_move_of_a_slab_atom_Å": 0.31, "wavenumbers_cm-1": "86 149 164 263 303 379 433 567 927 967 1051 1334 1365 1411 1418 2892 2950 2985", "poses_and_their_eV_above_it_on_the_structures_mesh": [["C to 2 Al and 1 Zr; C to 1 Al and 1 Zr", 0.0], ["C to 3 Al and 1 Zr; C to 2 Al", 0.02], ["C to 2 Al and 2 Zr; C to 2 Al and 1 Zr", 0.13], ["C to 2 Al; C to 1 Al", 0.16], ["C to 2 Al and 1 Zr; C to 1 Zr", 0.2]], "structure_Å": "C1 0.00 0.00 0.24; C2 1.09 -0.32 1.01; C3 1.42 0.31 2.32; H4 2.50 0.29 2.56; H5 1.08 1.36 2.37; H6 0.90 -0.24 3.12; Zr(s) 1.20 1.00 -1.46; Al(s) -0.81 -1.13 -1.31; Al(s) -1.34 1.50 0.13; Al(s) 1.93 -1.74 -0.08"}, "run_times": ["a search for a fragment's poses with the learned potential PET-MAD (90 atoms): 507 s on 16 vCPUs (AMD EPYC).", "relaxations with a learned potential, and not DFT (90 atoms): 8 s on one shared H100.", "rev-vdW-DF2 relaxation of a slab, 6 runs (84 to 90 atoms): 34 to 151 s each on 16 vCPUs (AMD EPYC, Intel Xeon).", "rev-vdW-DF2 single point on a slab, with a search for lower electronic states, 4 runs (84 to 90 atoms): 63 to 309 s each on 16 vCPUs (AMD EPYC, Intel Xeon).", "r²SCAN+rVV10 single point on a slab, with a search for lower electronic states, 2 runs (84 to 90 atoms): 99 to 145 s each on 16 vCPUs (AMD EPYC).", "optB88-vdW single point on a slab, with a search for lower electronic states, 2 runs (84 to 90 atoms): 42 to 56 s each on 16 vCPUs (AMD EPYC).", "RPBE single point on a slab, with a search for lower electronic states, 2 runs (84 to 90 atoms): 31 s each on 16 vCPUs (AMD EPYC).", "rev-vdW-DF2 force constants of an adsorbate by finite differences in the DFT code (90 atoms): 533 s on 16 vCPUs (Intel Xeon)."]}